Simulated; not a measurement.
{"formula": "Zn4Te3Se", "space_group": "P-43m", "property": "point defect", "of": {"defect": "Te vacancy"}, "method": {"name": "r²SCAN+rVV10 supercell at one k-point, searched from several starting structures in PBEsol, corrected for its size, and set against HSE06's band edges", "program": "VASP 6.6.1, with our DFT code for the band edges and the permittivity, and pydefect 0.10.1 for the correction", "known_error": "Seven anion vacancies' levels were 0.6 eV from measured ones on average; formation energies were 0.5 eV off for Schottky and Frenkel pairs, nearly all in halides, and a like calculation of neutral oxygen vacancies was 0.8 eV off."}, "notes": ["Charges from +2 to −4 were calculated, in a supercell of 48 atoms whose images lie 10.3 Å apart. There, at one mean-value k-point, away from Γ, VASP relaxed 19 defect structures with PBEsol, and then, with r²SCAN+rVV10, the best at each charge that the defect held. A relaxation stops, often at its first step in the second functional, once it is predicted to gain under 4 meV more in the first or 8 meV in the second, and that gain is counted. One that runs out of steps may have up to 50 meV left. The size correction (after Kumagai and Oba) uses a static permittivity of 10.2.", "The remaining notes are on the crystal's structure and ground state.", "The gap in r²SCAN+rVV10 is typically 20 to 30% too narrow, by our tests.", "With spin–orbit coupling a gap in r²SCAN+rVV10 is usually too narrow, so it needn't be nearer the real one than the gap without."], "caution": "Some of these results are doubtful; see the notes after them.", "structure": {"cell": {"a": 5.974}, "sites": [["Zn", "4e", 0.2406, 0.2406, 0.2406], ["Te", "3c", 0, 0.5, 0.5], ["Se", "1a", 0, 0, 0]], "relaxed_in": "r²SCAN+rVV10", "starting_structure": "an ordered model of a disordered alloy, made by putting other elements into a structure from the Materials Project or the Crystallography Open Database and relaxing it with the learned potential PET-OMat"}, "values": {"host_band_gap_eV": 2.08, "stable_charges": [2, 0, -2], "transition_levels": [{"charges": "+2/0", "above_valence_band_eV": 0.9, "below_conduction_band_eV": 1.19}, {"charges": "0/-2", "above_valence_band_eV": 1.53, "below_conduction_band_eV": 0.56}], "formation_energy_with_fermi_level_at_valence_band_top_eV": {"+2": 0.62, "+1": 2.0, "0": 2.42, "-1": 4.19, "-2": 5.47, "-3": 8.22}, "formation_energy_with_fermi_level_in_mid_gap_eV": 2.42, "growth_for_these_energies": {"favours_the_defect": "most", "chemical_potentials_from_elements_at_0_K_eV": {"Te": -1.07}, "in_equilibrium_with": ["the phases into which the crystal would decompose, in its place", "elemental Zn", "solid ZnSe from the Materials Project"]}, "opposite_growth": {"chemical_potentials_from_elements_at_0_K_eV": {"Te": 0.0}, "in_equilibrium_with": ["the phases into which the crystal would decompose, in its place", "elemental Te"], "adds_to_formation_energy_eV": 1.07}, "capture_of_a_carrier": {"charge_before": -2, "captures": "hole", "zero_phonon_line_eV": 1.29, "relaxation_energy_eV": 0.25, "mean_phonon_energy_meV": 20, "huang_rhys_factor": 12.4, "classical_barrier_to_nonradiative_capture_eV": 1.1, "emission_peak_if_radiative_eV": 1.04, "emission_width_at_300_K_eV": 0.27}}, "ground_state": {"method": "r²SCAN+rVV10", "program": "our DFT code", "energy_above_hull_meV_per_atom": 18, "magnetic_order": "none"}, "notes_on_the_results": {"notes": ["Aligned by the mean electrostatic potential, HSE06's valence-band top lies 0.27 eV below r²SCAN+rVV10's, and its conduction-band bottom 0.24 eV above r²SCAN+rVV10's, whose gap is 1.58 eV with the supercell's settings. These values leave out spin–orbit coupling, which narrows the ground state's gap by 0.24 eV. Unless it is said below, a deep level stays put while those edges move, so its depth changes by that edge's shift.", "The level (+2/0) takes more than one electron at once (negative U), and there the charge +1 lies 0.48 eV higher. The level (0/−2) takes more than one electron at once (negative U), and there the charge −1 lies 0.24 eV higher.", "At a charge of +2, its 4 nearest Zn (at first 2.62 Å away) move about 0.55 Å outwards. At a charge of 0, its 4 nearest Zn (at first 2.62 Å away) move by up to 0.5 Å outwards and 0.7 Å inwards. At a charge of −2, its 4 nearest Zn (at first 2.62 Å away) move about 0.65 Å inwards.", "These energies put the crystal 18 meV per atom above its competing phases of other formulas, which is within the functional's error, so it is taken as level with them, which narrows the chemical potentials' range or fixes them.", "At a charge of −2 the defect can capture a hole from the valence-band top, which frees 1.29 eV. The atoms then move, by 3.4 amu^½ Å in mass-weighted distance, and give 0.25 eV to phonons, so the emission peaks at 1.04 eV. Of that relaxation, 0.06 eV is the correction for the cell's size, mostly for the ions' polarisation beyond it. The motion and its forces are only those within the cell. By the forces that set off that motion, the phonons' mean energy is 20 meV, and so the Huang–Rhys factor is 12. That makes the band 0.17 eV wide at half its height in the cold, and 0.27 eV at 300 K. The two states' parabolas cross 1.1 eV up, which is the classical barrier to capture without light. Any error in HSE06's gap passes into these energies. This capture is at the level (−1/−2), 1.29 eV above the valence-band top and 0.80 eV below the conduction-band bottom. That isn't among the levels above, since the state at a charge of −1 misses being stable by 0.24 eV where it comes nearest. In that state, with one unpaired electron and 66% of the atoms' spin on four Zn and three Te, its 4 nearest Zn (at first 2.62 Å away) move about 0.65 Å inwards. Stiff modes rule the phonons' mean energy, so the Huang–Rhys factor is a lower bound. In our tests in GaN, this method's emission peaks were 0.15 to 0.9 eV too low.", "With the Fermi level at the valence-band top, the formation energy is 10.79 eV at a charge of −4. By these runs that charge is never stable, and in a larger cell the defect may not keep it.", "The size correction reaches 2.1 eV, so the energy at a charge of −3 is less sure."]}, "run_times": {"this_property": ["Our DFT code, r²SCAN single point, 2 runs (8 atoms): 5 s (54 k-points) and 8 s (256 k-points) on 4 vCPUs (AMD EPYC 9R45).", "Our DFT code, r²SCAN single point with band energies, 3 runs (8 atoms): from 6 s (5×5×5 k-mesh, bands at 4 k-points) to 14 s (54 k-points, bands at 19 k-points) on 4 vCPUs, summing to 33 s.", "Our DFT code, HSE06 single point with band energies (8 atoms, 54 k-points, bands at 1 k-point): 15 s on 16 vCPUs (AMD EPYC).", "Our DFT code, r²SCAN DFPT Γ-point phonons, permittivity and Born charges with their ground state (8 atoms, 5×5×5 k-mesh, 5×5×5 k-mesh for the density and further k-points of its own for the field's response): 30 s on 16 vCPUs (AMD EPYC).", "pydefect, finite-size charge corrections, 24 runs: 2 to 3 s each on 4 vCPUs (Intel Xeon), summing to 51 s.", "Its runs, timed or not, include those on the perfect crystal, and any on an element, but not those behind its hull of competing phases."]}}